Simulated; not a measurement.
{"formula": "Hf4PdCu", "space_group": "Cmmm", "property": "relaxed structure and formation energy", "method": {"name": "r²SCAN", "program": "dft", "known_error": "On alloys and other crystals with few anions or none in our tests, it missed measured formation enthalpies by 0.05 eV per atom and volumes by 1.5% on average. Its competing phases and elements may have used any of our builds. Put on one zero, their energies agreed within 0.13 meV per atom in nine of ten, but about one magnetic run in fifty ended in another state."}, "notes": ["A learned potential took the relaxation's first steps, and DFT finished it. No distortion of lower symmetry was looked for, except any that an order of spins or orbitals brings, so the crystal may be unstable against one.", "The values with spin–orbit coupling rest on a further run, with no atom moved. All the others leave it out.", "The hull is built from a list of measured and predicted phases of these elements, in the same method. Most of those were relaxed by a learned potential and then loosely by DFT, which in a few left the potential's cell as it was.", "In our tests the cohesive energies of 22 transition metals missed by 0.4 eV per atom on average, and a compound carries its elements' errors in proportion.", "The states at the Fermi level are averaged over about 0.1 eV.", "A label such as Hf1 counts that element's sites, in the structure's order.", "The formation energy is relative to hcp Hf, fcc Pd (ferromagnetic in r²SCAN, unlike the real metal; the moments lower that metal by about 10 meV per Pd atom) and fcc Cu.", "Our list of phases has no other structure of this formula, so none was compared."], "structure": {"cell": {"a": 4.497, "b": 11.265, "c": 4.492}, "sites": [["Hf", "4i", 0, 0.3431, 0], ["Hf", "4j", 0, 0.1587, 0.5], ["Pd", "2a", 0, 0, 0], ["Cu", "2c", 0.5, 0, 0.5]], "relaxed_in": "r²SCAN", "before_relaxation": {"source": "a calculated one from the Open Quantum Materials Database", "space_group": "Cmmm", "cell": {"a": 4.533, "b": 11.245, "c": 4.532}, "sites": [["Hf", "4i", 0, 0.3423, 0], ["Hf", "4j", 0, 0.1593, 0.5], ["Pd", "2a", 0, 0, 0], ["Cu", "2c", 0.5, 0, 0.5]]}}, "values": {"formation_energy_eV_per_atom": -0.328, "energy_above_hull_meV_per_atom": 6, "cohesive_energy_eV_per_atom": 5.9, "band_gap_eV": 0.0, "states_at_fermi_level_per_eV_per_atom": 0.61, "unenhanced_sommerfeld_coefficient_mJ_per_K2_per_mol_of_atoms": 1.44, "density_g_per_cm3": 12.9, "volume_Å3_per_atom": 18.97, "magnetic_order": "none", "formation_energy_with_spin_orbit_eV_per_atom": -0.33, "band_gap_with_spin_orbit_eV": 0.0, "states_at_fermi_level_with_spin_orbit_per_eV_per_atom": 0.62, "dimensions_of_bonding": 3, "is_polar": false, "nearest_neighbours_Å": {"Hf–Cu": 2.86, "Hf–Pd": 2.86}, "neighbours": {"Hf1": "2 Cu at 2.86 Å, 2 Pd at 2.86 Å and 9 Hf at 3.06 to 3.53 Å", "Hf2": "2 Pd at 2.87 Å, 2 Cu at 2.87 Å and 9 Hf (8 at 3.05 to 3.18 and 1 at 3.57 Å)", "Pd": "8 Hf (4 at 2.86 and 4 at 2.87 Å) and 4 Cu at 3.18 Å [distorted cuboctahedron]", "Cu": "8 Hf (4 at 2.86 and 4 at 2.87 Å) and 4 Pd at 3.18 Å [distorted cuboctahedron]"}, "lowest_mixture_of_other_formulas": [{"formula": "Hf2Cu", "space_group": "I4/mmm", "share_of_atoms": 0.5, "formation_energy_eV_per_atom": -0.153, "structure_is_from": "the Materials Project"}, {"formula": "Hf2Pd", "space_group": "I4/mmm", "share_of_atoms": 0.5, "formation_energy_eV_per_atom": -0.514, "structure_is_from": "the Materials Project"}], "energy_above_that_mixture_meV_per_atom": 6}, "notes_on_the_results": {"notes": ["The relaxed crystal is itself among the listed phases, one from OQMD.", "No lower state came from starting with parallel spins."]}, "run_times": {"relaxation_and_ground_state": ["The learned potential PET-MAD, first guess at the structure, which DFT may not use (6 atoms): 12 s on 4 vCPUs (Intel Xeon).", "r²SCAN single point, 5 runs (6 atoms): from 5 s (288 k-points, light settings) to 16 s (288 k-points, spin-polarised, light settings) on 4 vCPUs, summing to 59 s.", "r²SCAN relaxation (6 atoms, 320 k-points, 6 steps): 9 s on 16 vCPUs (AMD EPYC).", "r²SCAN single point with band energies (6 atoms, 420 k-points, bands at 351 k-points): 22 s on 4 vCPUs (Intel Xeon 6975P-C).", "r²SCAN single point with density of states (6 atoms, 192 k-points, 1,536-point k-mesh for the density of states): 22 s on 4 vCPUs (AMD EPYC).", "r²SCAN+SOC single point with density of states (6 atoms, 192 k-points, 1,536-point k-mesh for the density of states): 4 s on one H100 GPU.", "Together these used 10 vCPU-minutes and 4 s of an H100."]}}